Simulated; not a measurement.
{"formula": "Ca2GeAs2", "space_group": "Cmc2_1", "property": "Bader charges", "method": {"name": "r²SCAN, with Bader's analysis of the density", "program": "our DFT code", "known_error": "In our tests on over 100 crystals, our DFT code's and VASP's mean charges of an element differed by 0.01 e in the median, and by about 0.3 e at most, in perchlorates, where our DFT code's match a calculation with all the electrons."}, "notes": ["Sites are numbered by element in the order of the structure's list, and are given only where an element's atoms differ by 0.05 e or more.", "A Bader charge is not an oxidation state: in a salt it's usually smaller, and in an alloy it also counts how the atoms share the space.", "Our own script averages the atoms' charges, and gives any maximum of the density on a bond between two like atoms of a non-metal or metalloid to those atoms."], "caution": "The crystal's structure or ground state is in some doubt; see the notes after the results.", "values": {"mean_charges_e": {"Ca": 1.41, "Ge": -0.03, "As": -1.4}, "charges_of_unlike_sites_e": {"As1": -1.25, "As2": -1.54}, "mean_basin_volumes_Å3": {"Ca": 14.6, "Ge": 23.3, "As": 34.6}}, "structure": {"cell": {"a": 3.952, "b": 19.444, "c": 6.336}, "sites": [["Ca", "4a", 0, 0.0378, 0], ["Ca", "4a", 0, 0.1937, 0.312], ["Ge", "4a", 0, 0.389, 0.2063], ["As", "4a", 0, 0.189, 0.7974], ["As", "4a", 0, 0.4214, 0.8298]], "relaxed_in": "r²SCAN", "starting_structure": "a calculated one from the Open Quantum Materials Database"}, "ground_state": {"method": "r²SCAN", "program": "our DFT code", "energy_above_hull_meV_per_atom": 91, "magnetic_order": "none"}, "notes_on_the_results": {"notes": ["The remaining notes are on the crystal's structure and ground state.", "Another structure of this formula, one built by analogy with a form of Ba₂GeAs₂, in space group P2_1/c, lies 35 meV per atom below the crystal.", "In r²SCAN, a gap as narrow as this crystal's is often half the real one, or less."]}, "run_times": {"this_property": ["Our DFT code, r²SCAN single point with Bader charges (10 atoms, 144 k-points): 54 s on 4 vCPUs (Intel Xeon)."]}}